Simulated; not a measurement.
{"reaction": "GeMe3(hfac) → GeMe3 + hfac", "what": "Loss of hfac from (hexafluoroacetylacetonato)trimethylgermane as a radical, in the gas", "ligands": {"Me": "methyl", "hfac": "hexafluoroacetylacetonato"}, "about": "Each species is calculated as one uncharged molecule in vacuum, in its lowest form found, whatever its form in a real solid, liquid or vapour. Molecules are chosen to fill series, and some have never been made.", "series": ["Loss of hfac from MMe3(hfac) as a radical, in the gas", "Loss of X from GeMe3X as a radical, in the gas"], "method": {"program": "The DFT code, in Gaussian basis sets, with all electrons and scalar relativity (X2C).", "structures": "Shapes, conformers and spins were searched with the learned potential OrbMol-v2. The lowest few of each spin were then relaxed in PBE0-D3(BJ), which also gave the harmonic vibrations. That used x2c-TZVPPall on C and H, and the energies' basis on other atoms.", "energies": "Single points on those structures, each with a search for lower electronic states, in x2c-TZVPPall (quadruple zeta from K on) with added diffuse functions, and with no counterpoise correction. Open shells are unrestricted, and so is a singlet where that lowers it. Each species has the spin that is lowest in ωB97M-V, which is the main method. ωB97M(2) is a double hybrid.", "CCSD(T)": "On restricted Hartree–Fock orbitals, in x2c-TZVPPall, plus MP2's change on going to x2c-QZVPPall with added diffuse functions. Hf to Hg instead have cc-pwCVTZ-PP and cc-pwCVQZ-PP, with core potentials. The valence is correlated, with any shells just under it, and the rest is frozen. It isn't extrapolated to a complete basis.", "thermal_terms": "An ideal gas at 1 bar, of rigid rotors with PBE0-D3(BJ)'s unscaled harmonic vibrations. The entropy of modes under about 100 cm⁻¹ is damped by Grimme's formula. Only one conformer counts, so entropies and free energies of floppy molecules are rough. All the methods share these terms, and the spin–orbit shift.", "charges_and_bond_orders": "Intrinsic charges and spin populations come from the DFT code's own form of intrinsic atomic orbitals, and bond orders are Wiberg–Mayer indices in similar orbitals.", "spin_orbit_coupling": "Only degenerate radicals' first-order lowering is counted, from their PBE0 orbitals, or for a free atom from the DFT code's built-in PBE atom."}, "check_against_measurements": "This reaction counts as unchecked, as the check had too few cases like it. On 36 measured main-group bond enthalpies (nearly all to H, halogens or alkyls, and none of them to Ga or In), ωB97M-V is off by a mean of 10 kJ/mol (3.1%), and passes the marks that were set beforehand.", "check_of_the_search": "Of 139 random reactions that were searched again, with 2.5 times the effort and other random starts, 0 of 263 species and 2 of 32 saddles came out over 4 kJ/mol lower. The largest fall in a barrier was 41 kJ/mol (13%). The reaction enthalpies moved by a mean of 0.1 kJ/mol (0.04%). That leaves out 1 whose repeat hadn't ended.", "products_less_reactants": {"enthalpy_at_298_K_kJ_per_mol": {"ωB97M-V": 370.3, "PBE0-D3(BJ)": 358.5, "r²SCAN-D4": 353.6, "ωB97M(2)": 376.4, "CCSD(T)": 373.3}, "agreement": "The 5 values agree on its sign. They span 23 kJ/mol, or 6% of ωB97M-V's.", "its_parts_kJ_per_mol": {"ωB97M-V electronic energy": 383.1, "spin–orbit shift": 0.0, "PBE0-D3(BJ) zero-point energy": -13.5, "heating to 298 K": 0.7}, "PBE0-D3(BJ)_entropy_at_298_K_J_per_mol_K": 198, "ωB97M-V_Gibbs_energy_at_1_bar_kJ_per_mol": {"298 K": 311, "500 K": 268, "700 K": 226}, "D3(BJ)_dispersion's_part_of_PBE0's_value_kJ_per_mol": 17.8}, "the_broken_bond_in_PBE0-D3(BJ)": {"ligand": "hfac", "binds": "by 1 of its 2 possible donor atoms", "distances_Å": {"Ge–O": [1.869, 3.015]}, "sum_of_those_bonds'_orders": 0.61, "relaxed_force_constant_N_per_m": 214, "ligand's_intrinsic_charge_e": -0.57, "ligand's_Bader_charge_e": -0.78, "electronic_energy_to_part_the_unrelaxed_fragments_kJ_per_mol": 416, "their_relaxation_afterwards_kJ_per_mol": {"the rest": -11, "the ligand": -34}}, "ceilings_on_the_rate": {"method": "A rough ceiling, as no path was searched: the equilibrium constant, times the rate at which the two products would rejoin if every collision of hard spheres 5 Å across did so, and at most kT/h. A barrier to rejoining, a change of spin or the need to line up makes the real rate lower, perhaps by powers of ten. It's the forward rate alone, in the high-pressure limit, so a small molecule at a reactor's pressure can be far slower, and a surface far faster. The rates aren't checked against measurements, and an error of 10 kJ/mol changes one 8-fold at 300 °C. The methods share their entropies, whose error can be tenfold too, and isn't in the spread.", "200 °C": {"log10_of_the_rate_per_s": {"ωB97M-V": -20.6, "PBE0-D3(BJ)": -19.3, "r²SCAN-D4": -18.8, "ωB97M(2)": -21.3, "CCSD(T)": -20.9}, "spread_across_methods_in_powers_of_ten": 2.5, "in_ωB97M-V": {"set_by": "the products' parting", "ΔH_kJ_per_mol": 369, "log10_of_the_prefactor_of_exp(−ΔH/RT)_per_s": 20.1}}, "300 °C": {"log10_of_the_rate_per_s": {"ωB97M-V": -13.4, "PBE0-D3(BJ)": -12.4, "r²SCAN-D4": -11.9, "ωB97M(2)": -14.0, "CCSD(T)": -13.7}, "spread_across_methods_in_powers_of_ten": 2.1, "in_ωB97M-V": {"set_by": "the products' parting", "ΔH_kJ_per_mol": 368, "log10_of_the_prefactor_of_exp(−ΔH/RT)_per_s": 20.1}}, "400 °C": {"log10_of_the_rate_per_s": {"ωB97M-V": -8.4, "PBE0-D3(BJ)": -7.5, "r²SCAN-D4": -7.1, "ωB97M(2)": -8.9, "CCSD(T)": -8.6}, "spread_across_methods_in_powers_of_ten": 1.8, "in_ωB97M-V": {"set_by": "the products' parting", "ΔH_kJ_per_mol": 367, "log10_of_the_prefactor_of_exp(−ΔH/RT)_per_s": 20.1}}}, "species": [{"species": "GeMe3(hfac)", "name": "(hexafluoroacetylacetonato)trimethylgermane", "formula": "C8H10F6GeO2", "spin": "singlet", "starts_relaxed": {"by the learned potential": 40, "by DFT, until clearly higher": 4}, "in_PBE0-D3(BJ)": {"bonds_to_the_centre": [{"ligand": "Me", "count": 2, "distances_Å": {"Ge–C": 1.926}, "bond_order": 0.93, "relaxed_force_constant_N_per_m": 275, "ligand's_intrinsic_charge_e": -0.21}, {"ligand": "Me", "count": 1, "distances_Å": {"Ge–C": 1.937}, "bond_order": 0.91, "relaxed_force_constant_N_per_m": 268, "ligand's_intrinsic_charge_e": -0.23}, {"ligand": "hfac", "count": 1, "binds": "by 1 of its 2 possible donor atoms", "distances_Å": {"Ge–O": [1.869, 3.015]}, "sum_of_those_bonds'_orders": 0.61, "relaxed_force_constant_N_per_m": 214, "ligand's_intrinsic_charge_e": -0.57}], "angles_degrees": {"C–Ge–C": [112, 119], "C–Ge–O": [98, 106, 108]}, "centre's_charge_e": {"intrinsic": 1.22, "Bader": 1.8}, "dipole_moment_D": 3.44, "highest_filled_level_eV": -7.8, "orbital_gap_eV": 5.37, "zero_point_energy_kJ_per_mol": 465.7, "entropy_at_298_K_J_per_mol_K": 617, "strongest_harmonic_infrared_bands_[cm⁻¹,km/mol]": [[1173, 360], [1231, 272], [1240, 287], [1292, 476], [1652, 403]], "atoms_Å": "Ge 0.000 0.000 0.000; C 1.352 -0.625 -1.221; H 1.008 -1.544 -1.697; H 2.264 -0.843 -0.666; H 1.556 0.129 -1.976; C -0.420 -1.311 1.362; H 0.493 -1.637 1.860; H -0.901 -2.180 0.908; H -1.093 -0.884 2.104; C -1.596 0.815 -0.726; H -1.886 1.671 -0.114; H -2.408 0.088 -0.702; H -1.430 1.152 -1.746; F -0.705 5.327 -1.476; C 0.512 4.797 -1.670; F 0.702 4.655 -2.969; F 1.412 5.673 -1.205; C 0.624 3.444 -0.922; O 0.817 2.440 -1.570; C 0.486 3.545 0.507; C 0.630 2.497 1.353; C 0.572 2.745 2.861; F -0.438 2.046 3.394; F 1.699 2.341 3.446; F 0.385 4.027 3.172; O 0.849 1.250 1.100; H 0.322 4.522 0.936"}}, {"species": "GeMe3", "name": "trimethylgermanium", "formula": "C3H9Ge", "spin": "doublet", "⟨S²⟩_in_ωB97M-V": 0.751, "starts_relaxed": {"by the learned potential": 16, "by DFT, until clearly higher": 1}, "in_PBE0-D3(BJ)": {"bonds_to_the_centre": [{"ligand": "Me", "count": 3, "distances_Å": {"Ge–C": 1.962}, "bond_order": 0.94, "relaxed_force_constant_N_per_m": 238, "ligand's_intrinsic_charge_e": -0.24}], "angles_degrees": {"C–Ge–C": [110]}, "centre's_charge_e": {"intrinsic": 0.71, "Bader": 1.12}, "centre's_intrinsic_spin_population": 0.85, "dipole_moment_D": 0.63, "highest_filled_level_eV": -5.24, "orbital_gap_eV": 3.33, "zero_point_energy_kJ_per_mol": 285.1, "entropy_at_298_K_J_per_mol_K": 354, "strongest_harmonic_infrared_bands_[cm⁻¹,km/mol]": [[592, 64], [840, 120], [3043, 33], [3132, 24], [3158, 20]], "atoms_Å": "Ge 0.000 0.000 0.000; C 1.305 0.403 -1.408; H 0.815 0.469 -2.379; H 1.784 1.363 -1.193; H 2.074 -0.368 -1.454; C -1.364 1.409 0.058; H -0.885 2.368 0.274; H -2.096 1.201 0.838; H -1.881 1.484 -0.898; C 0.912 -0.106 1.733; H 1.391 0.853 1.950; H 1.676 -0.882 1.718; H 0.201 -0.328 2.529"}}, {"species": "hfac", "name": "the neutral radical of the hexafluoroacetylacetonato ligand", "formula": "C5HF6O2", "smiles": "[O]C(=CC(=O)C(F)(F)F)C(F)(F)F", "spin": "doublet", "⟨S²⟩_in_ωB97M-V": 0.775}], "run_times": ["search over shapes, conformers and spins, with the learned potential OrbMol-v2, 3 runs (13 to 27 atoms): 43 to 405 s each on 4 vCPUs (AMD EPYC).", "PBE0-D3(BJ) relaxations and vibrations, in the DFT code (27 atoms): 696 s on 16 vCPUs (AMD EPYC).", "single points in four functionals, with PBE0's charges and bond orders, in the DFT code (27 atoms): 178 s on 16 vCPUs (AMD EPYC).", "PBE0-D3(BJ) relaxations and vibrations, in the DFT code (13 atoms): 67 s on 4 vCPUs (AMD EPYC).", "single points in four functionals, with PBE0's charges and bond orders, in the DFT code (13 atoms): 63 s on 4 vCPUs (AMD EPYC).", "PBE0-D3(BJ) relaxations and vibrations, in the DFT code (14 atoms): 222 s on 8 vCPUs (AMD EPYC).", "single points in four functionals, with PBE0's charges and bond orders, in the DFT code (14 atoms): 73 s on 8 vCPUs (AMD EPYC).", "CCSD(T) in a triple-zeta basis, and MP2 in a quadruple-zeta one, in the DFT code (27 atoms): 58 s on one H200.", "CCSD(T) in a triple-zeta basis, and MP2 in a quadruple-zeta one, in the DFT code (13 atoms): 96 s on 16 vCPUs (AMD EPYC).", "CCSD(T) in a triple-zeta basis, and MP2 in a quadruple-zeta one, in the DFT code (14 atoms): 47 s on one H100.", "PBE0-D3(BJ) single points of the two unrelaxed fragments, in the DFT code (14 atoms): 25 s on 8 vCPUs (AMD EPYC)."]}